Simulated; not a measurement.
{"subject": "AlAs with Te on 3.12% of the As sites (6.8×10²⁰ cm⁻³)", "series": ["Dopants on 3.12% of the As sites of AlAs (6.8×10²⁰ cm⁻³)", "Te on As in AlAs"], "host": {"name": "AlAs", "space_group": "F-43m", "conventional_vectors_ang": {"a": [5.679, 0.0, 0.0], "b": [0.0, 0.0, 5.679], "c": [0.0, -5.679, 0.0]}, "about": "Its lattice was relaxed beforehand in our DFT code, with r²SCAN.", "conduction_edge_at": "X", "valence_edge_at": "Γ"}, "cell": {"about": "One neutral dopant in a periodic cell with the undoped lattice, so the dopants form an ordered array, all of them substitutional, with no pairs, clusters or compensating defects. It doesn't show whether so much can be dissolved, or how much of it would be active in a real sample. In particular, one neutral dopant can't form a negative DX centre by taking another's electron.", "formula": "Al32As31Te", "nearest_dopants_apart_ang": 11.4, "vectors_ang": [[11.357, 0.0, 0.0], [0.0, 11.357, 0.0], [0.0, 0.0, 11.357]]}, "structure": {"method": "r²SCAN in VASP 6.6.1 (our patched build), on a k-mesh of 3×3×3, through Γ, with our own optimiser. PBEsol first relaxed 6 starts with no symmetry in a cell of 64 atoms: the dopant on its site, with its neighbours moved out or in, with a bond broken in either of two ways, and shaken. r²SCAN then relaxed the lowest few there, each with the symmetry that it nearly had, and the best once more with no symmetry and a bond stretched. A form with less symmetry is taken only if it's lower by about 0.03 eV. In r²SCAN, a dopant whose valence differs from the replaced atom's began with a moment, and unless one is given lost it, or was lower without it. A hybrid's own relaxation, which wasn't run, might trap a carrier that this leaves free.", "site": "As site, beside 4 Al", "point_group": "-43m", "keeps_the_site's_symmetry": true, "dopant's_move_ang": 0.0, "bonds_ang": ["Al 2.688", "Al 2.688", "Al 2.688", "Al 2.688"], "the_replaced_atom's_bonds_ang": ["Al 2.459", "Al 2.459", "Al 2.459", "Al 2.459"], "atoms_near_the_dopant_ang": ["Te 0.000 0.000 0.000", "Al -1.552 1.552 1.552", "Al -1.552 -1.552 -1.552", "Al 1.552 1.552 -1.552", "Al 1.552 -1.552 1.552", "As 0.016 2.863 2.863", "As -0.016 2.863 -2.863", "As -0.016 -2.863 2.863", "As 0.016 -2.863 -2.863", "As 2.863 0.016 2.863", "As 2.863 -0.016 -2.863", "As 2.863 2.863 0.016", "As 2.863 -2.863 -0.016", "As -2.863 -0.016 2.863", "As -2.863 0.016 -2.863", "As -2.863 2.863 -0.016", "As -2.863 -2.863 0.016"]}, "lattice_strain": {"method": "r²SCAN in VASP 6.6.1 (our patched build): the doped cell's stress, less the undoped cell's and corrected for the plane waves' cutoff and the forces left on its atoms, over the host's stiffness. This is the strain that would free the cell, to first order, averaged over the dopant's orientations. It includes the free carriers' own effect. The bands below are at the undoped lattice, and the gap's further change is the undoped host's under this strain, in r²SCAN.", "known_error": "Against measured lattices, for 17 dopants in Si, Ge, diamond, GaAs, GaSb and two oxides, the median error in the strain over the dopants' density was 0.25 Å³, or 9%, with every sign right, which passed our check. In those oxides, Nb's in SrTiO₃ was 1% too large, and Sn's in In₂O₃ 37% too small. It has no layered host.", "mean_linear_strain_percent": 0.201, "linear_strain_over_the_dopants'_density_ang3": 2.95, "gap's_further_change_eV": 0.009}, "bands": {"method": "Each method is a self-consistent run in VASP 6.6.1 (our patched build) on the structure above, with a Gaussian smearing of 0.08 eV and no spin–orbit coupling. Our own script unfolds its orbitals by projecting them on the host's Bloch states. A doped cell's band edge is where most of the weight of the host's edge state has gone, so the dopant's own states may lie in the gap beyond it. Where the dopant splits degenerate states, an edge or valley is the mean of those that fold onto one k-point of the cell. Changes are from the same cell with no dopant, and an edge's own shift is against the mean potential at the cores of the host's atoms beyond the dopant's neighbours. A share on an atom is that of the weight within all the atoms' spheres. Carriers count as free where over half of their orbital (or 35%, if that gives a whole number of them) lies on the host's few states nearest the edge, or nearly all on its nearest dozen, and the edge itself holds some. Two filled orbitals that share one such state evenly count as one. The plane waves reach 330 eV, with the PAW files Al_GW, As_GW and Te_GW. The undoped host's Fermi surface for that many carriers comes from fine k-meshes of its primitive cell, in the same method, at 0 K, and gives the rigid bands' values. The unfolded band's shift and slope at 2 pairs of k-points then give the values with the dopant, and those with the same carriers in a uniform background in its place. Those points lie away from the array's Bragg planes, on HSE06's surface for the nearest of 0.5, 1, 2 or 3 carriers in the cell. An ordered array also slows an orbital just by mixing in the host's states that it folds nearby, as a random alloy wouldn't. So the slope is divided by that which the same mixture of up to 14 of the nearest would have in the rigid bands. The Fermi level and the edges keep the array's repulsion between those states, except among nearly level ones, whose mean is taken. The optical mass is ne²/ε₀ωp², with ωp unscreened, so a measured plasma edge lies lower by about √ε∞. It has no enhancement by phonons. None of these functionals has the carriers' dynamical screening, which narrows a real doped crystal's gap, and only the hybrid has part of their exchange. The array folds host states near the conduction edge onto each other, and the dopant's self-consistent potential mixes them. The scattering potential is the root-mean-square matrix element between those that first become nearly level, about 0.00 eV from the edge and 1.11 Å⁻¹ apart, times the cell's volume. Where a second band is nearly level at the same wavevector, the mean includes the element with it too, which may be zero by symmetry. In the Born approximation the rate of scattering between them goes as its square. It isn't a mobility, and says nothing of scattering between other states. It's left out where the dopant mixes them strongly with further levels.", "known_error": "The masses missed our check against measured plasma energies: for 10 pairs of host and dopant, HSE06's median error was 32%, and the meta-GGAs' 19 to 34%. In HSE06, Mo in In₂O₃ got no mass, and counts as a miss. P in Ge was within 1%, Sn in In₂O₃ about 10% too light, C in GaAs 45% too heavy, and Nb in SrTiO₃ 65% too light. Two labs' masses for Al in ZnO themselves differ by a factor of 1.8. The rise of the absorption edge, or of the Fermi level over the valence edge, missed our check: for 10 donors in oxides and GaN, HSE06's was always above the measured one, by a median of 0.24 eV, or 82%, and the meta-GGAs' by 0.23 to 0.29 eV. It had the right order in 39 of the 41 pairs of one lab's samples that differ by over 0.05 eV. The gap's narrowing by carriers missed our check: for Si in β-Ga₂O₃ and Zn in GaAs, HSE06 gave only about 12% of that inferred from measurements, and the meta-GGAs about 5%. In our tests on F in ZnO and Al in Si, a cutoff of 620 eV with finer grids moved the meta-GGAs' change of gap, Fermi level and mass by at most 1%. For Al in 54 atoms of Si, a finer k-mesh moved HSE06's by 3%, 1% and under 1%. The array's shape matters. For 147 dopants in two shapes of cell, scaled to one concentration, r²SCAN's change of gap differed by a median of 0.012 eV (28% of it), and for one in ten by over 0.04 eV, or more than its own size. Between two shapes of cell, for 120 donors and acceptors in r²SCAN, the dopant's effect on the Fermi level differed by a median of 0.006 eV (2% of its depth), and for one in ten by over 0.04 eV (9%). Its effect on the mass differed by under 4% of the mass for nine in ten.", "HSE06, a screened hybrid": {"k_mesh": "2×2×2, shifted off Γ", "spin": "It was run without spin.", "outcome": "Each dopant gives 1 free electron to the host's conduction band, or 6.8×10²⁰ cm⁻³.", "undoped_gap_eV": 2.086, "gap_change_eV": -0.023, "conduction_edge": {"shift_eV": -0.071, "weight_kept_percent": 100, "on_the_dopant_percent": 2.7, "split_between": [{"shift_eV": -0.194, "weight_percent": 33}, {"shift_eV": -0.01, "weight_percent": 67}]}, "valence_edge": {"shift_eV": -0.048, "weight_kept_percent": 100, "on_the_dopant_percent": 2.8}, "free_electrons": {"with_the_dopant": {"fermi_level_above_the_conduction_edge_eV": 0.323, "fermi_level_above_the_valence_edge_eV": 2.386, "optical_mass_in_electron_masses": 0.388, "unscreened_plasma_energy_eV": 1.56}, "undoped_in_a_uniform_background": {"gap_change_eV": -0.037, "fermi_level_above_the_conduction_edge_eV": 0.344, "optical_mass_in_electron_masses": 0.391, "unscreened_plasma_energy_eV": 1.55}, "undoped_with_rigid_bands": {"fermi_level_above_the_conduction_edge_eV": 0.337, "optical_mass_in_electron_masses": 0.396, "unscreened_plasma_energy_eV": 1.54, "states_at_the_fermi_level_per_eV_cm3": 3.5e+21}}, "band_at_the_fermi_surface": {"slope_over_the_undoped_band's": 1.02, "at_each_pair_of_k_points": [1.03, 1.02], "with_only_the_seven_nearest_put_down_to_the_array": 1.02, "with_the_array's_own_slowing": 1.01, "weight_kept_percent": 93, "on_the_dopant_percent": 3.3, "mostly_in_its_shell": "s", "on_the_replaced_atom_when_undoped_percent": 1.3}, "scattering_potential_for_electrons_eV_ang3": 90.0}, "r²SCAN, a meta-GGA": {"k_mesh": "6×6×6, shifted off Γ", "spin": "It was run without spin.", "outcome": "Each dopant gives 1 free electron to the host's conduction band, or 6.8×10²⁰ cm⁻³.", "undoped_gap_eV": 1.807, "gap_change_eV": -0.001, "conduction_edge": {"shift_eV": -0.05, "weight_kept_percent": 99, "on_the_dopant_percent": 2.7, "split_between": [{"shift_eV": -0.15, "weight_percent": 33}, {"shift_eV": 0.0, "weight_percent": 67}]}, "valence_edge": {"shift_eV": -0.049, "weight_kept_percent": 100, "on_the_dopant_percent": 2.8}, "free_electrons": {"with_the_dopant": {"fermi_level_above_the_conduction_edge_eV": 0.314, "fermi_level_above_the_valence_edge_eV": 2.121, "optical_mass_in_electron_masses": 0.406, "unscreened_plasma_energy_eV": 1.52}, "undoped_in_a_uniform_background": {"gap_change_eV": -0.01, "fermi_level_above_the_conduction_edge_eV": 0.33, "optical_mass_in_electron_masses": 0.407, "unscreened_plasma_energy_eV": 1.52}, "undoped_with_rigid_bands": {"fermi_level_above_the_conduction_edge_eV": 0.328, "optical_mass_in_electron_masses": 0.408, "unscreened_plasma_energy_eV": 1.52, "states_at_the_fermi_level_per_eV_cm3": 3.6e+21}, "rigid_bands'_change_with_spin_orbit_coupling": {"fermi_level's_depth_eV": 0.0, "optical_mass_percent": 0}}, "band_at_the_fermi_surface": {"slope_over_the_undoped_band's": 1.01, "at_each_pair_of_k_points": [1.01, 1.0], "with_only_the_seven_nearest_put_down_to_the_array": 1.0, "with_the_array's_own_slowing": 1.0, "weight_kept_percent": 95, "on_the_dopant_percent": 3.2, "mostly_in_its_shell": "s", "on_the_replaced_atom_when_undoped_percent": 1.3}, "scattering_potential_for_electrons_eV_ang3": 73.0}, "TASK, a meta-GGA made for band gaps": {"k_mesh": "6×6×6, shifted off Γ", "spin": "It was run without spin.", "outcome": "Each dopant gives 1 free electron to the host's conduction band, or 6.8×10²⁰ cm⁻³.", "undoped_gap_eV": 2.451, "gap_change_eV": -0.041, "conduction_edge": {"shift_eV": -0.093, "weight_kept_percent": 100, "on_the_dopant_percent": 2.8, "split_between": [{"shift_eV": -0.225, "weight_percent": 33}, {"shift_eV": -0.027, "weight_percent": 67}]}, "valence_edge": {"shift_eV": -0.051, "weight_kept_percent": 100, "on_the_dopant_percent": 2.6}, "free_electrons": {"with_the_dopant": {"fermi_level_above_the_conduction_edge_eV": 0.33, "fermi_level_above_the_valence_edge_eV": 2.74, "optical_mass_in_electron_masses": 0.378, "unscreened_plasma_energy_eV": 1.58}, "undoped_in_a_uniform_background": {"gap_change_eV": -0.054, "fermi_level_above_the_conduction_edge_eV": 0.357, "optical_mass_in_electron_masses": 0.381, "unscreened_plasma_energy_eV": 1.57}, "undoped_with_rigid_bands": {"fermi_level_above_the_conduction_edge_eV": 0.351, "optical_mass_in_electron_masses": 0.386, "unscreened_plasma_energy_eV": 1.56, "states_at_the_fermi_level_per_eV_cm3": 3.3e+21}}, "band_at_the_fermi_surface": {"slope_over_the_undoped_band's": 1.02, "at_each_pair_of_k_points": [1.03, 1.02], "with_only_the_seven_nearest_put_down_to_the_array": 1.02, "with_the_array's_own_slowing": 1.01, "weight_kept_percent": 91, "on_the_dopant_percent": 3.4, "mostly_in_its_shell": "s", "on_the_replaced_atom_when_undoped_percent": 1.4}, "scattering_potential_for_electrons_eV_ang3": 97.0}, "LAK, a meta-GGA made for gaps and bonding": {"k_mesh": "6×6×6, shifted off Γ", "spin": "It was run without spin.", "outcome": "Each dopant gives 1 free electron to the host's conduction band, or 6.8×10²⁰ cm⁻³.", "undoped_gap_eV": 2.167, "gap_change_eV": 0.001, "conduction_edge": {"shift_eV": -0.048, "weight_kept_percent": 99, "on_the_dopant_percent": 2.9, "split_between": [{"shift_eV": -0.146, "weight_percent": 33}, {"shift_eV": 0.0, "weight_percent": 67}]}, "valence_edge": {"shift_eV": -0.049, "weight_kept_percent": 100, "on_the_dopant_percent": 2.7}, "free_electrons": {"with_the_dopant": {"fermi_level_above_the_conduction_edge_eV": 0.285, "fermi_level_above_the_valence_edge_eV": 2.453, "optical_mass_in_electron_masses": 0.43, "unscreened_plasma_energy_eV": 1.48}, "undoped_in_a_uniform_background": {"gap_change_eV": -0.002, "fermi_level_above_the_conduction_edge_eV": 0.3, "optical_mass_in_electron_masses": 0.431, "unscreened_plasma_energy_eV": 1.48}, "undoped_with_rigid_bands": {"fermi_level_above_the_conduction_edge_eV": 0.301, "optical_mass_in_electron_masses": 0.431, "unscreened_plasma_energy_eV": 1.48, "states_at_the_fermi_level_per_eV_cm3": 3.9e+21}}, "band_at_the_fermi_surface": {"slope_over_the_undoped_band's": 1.0, "at_each_pair_of_k_points": [1.0, 1.0], "with_only_the_seven_nearest_put_down_to_the_array": 1.0, "with_the_array's_own_slowing": 0.99, "weight_kept_percent": 95, "on_the_dopant_percent": 3.5, "mostly_in_its_shell": "s", "on_the_replaced_atom_when_undoped_percent": 1.3}, "scattering_potential_for_electrons_eV_ang3": 71.0}, "agreement": "The methods agree on the number of free carriers. At the undoped lattice the gap narrows in HSE06 and TASK, and changes by no more than 0.01 eV in r²SCAN and LAK. Against the rigid bands', the optical mass changes by no more than 8% in HSE06, r²SCAN, TASK and LAK."}, "run_times": ["PBEsol relaxation of a doped cell in VASP, 6 runs (64 atoms): 178 to 280 s each on 8 vCPUs (AMD EPYC, Intel Xeon).", "r²SCAN relaxation of a doped cell in VASP (64 atoms): 414 s on 16 vCPUs (Intel Xeon).", "r²SCAN relaxation of a doped cell in VASP (64 atoms): 1,116 s on 32 vCPUs (Intel Xeon).", "r²SCAN bands of the doped cell in VASP (64 atoms): 382 s on 16 vCPUs (Intel Xeon).", "r²SCAN stress of the doped cell in VASP (64 atoms): 545 s on 16 vCPUs (AMD EPYC).", "r²SCAN stress of the undoped cell in VASP (64 atoms): 525 s on 16 vCPUs (AMD EPYC).", "r²SCAN bands of the undoped cell in VASP (64 atoms): 433 s on 16 vCPUs (Intel Xeon).", "r²SCAN bands of the undoped cell with carriers in a uniform background in VASP (64 atoms): 374 s on 16 vCPUs (Intel Xeon).", "TASK bands of the doped cell in VASP (64 atoms): 442 s on 16 vCPUs (Intel Xeon).", "TASK bands of the undoped cell in VASP (64 atoms): 399 s on 16 vCPUs (Intel Xeon).", "TASK bands of the undoped cell with carriers in a uniform background in VASP (64 atoms): 516 s on 16 vCPUs (AMD EPYC).", "LAK bands of the doped cell in VASP (64 atoms): 412 s on 16 vCPUs (Intel Xeon).", "LAK bands of the undoped cell in VASP (64 atoms): 520 s on 16 vCPUs (AMD EPYC).", "LAK bands of the undoped cell with carriers in a uniform background in VASP (64 atoms): 448 s on 16 vCPUs (Intel Xeon).", "HSE06 bands of the doped cell in VASP (64 atoms): 738 s on 32 vCPUs (AMD EPYC).", "HSE06 bands of the undoped cell in VASP (64 atoms): 670 s on 32 vCPUs (AMD EPYC).", "HSE06 bands of the undoped cell with carriers in a uniform background in VASP (64 atoms): 707 s on 32 vCPUs (AMD EPYC)."]}